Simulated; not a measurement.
{"formula": "BaCdPF", "space_group": "P4/nmm", "property": "Seebeck coefficient against doping and temperature", "of": {"carriers": "holes"}, "method": {"name": "Boltzmann equation at a constant relaxation time, on r²SCAN's bands with spin–orbit coupling", "program": "The DFT code and BoltzTraP2 26.3.1", "known_error": "In our only tests with gaps over 1 eV in r²SCAN, on three oxides and TiCoSb, whose gaps reach 2.2 eV, it fell short of all 14 measured coefficients, typically by a third. Our checks add no k-points between the lines that a note describes, so a value can occasionally be off by several times what they show, above all where many bands cross near an edge, as in a supercell."}, "notes": ["Each mass is that of one parabolic band with as many holes and the same conductivity or Seebeck coefficient.", "While one sign of carrier conducts, the coefficient depends on how the relaxation time changes with energy, and not on its length. The second set of values has scattering in proportion to the density of states, which in doped crystals missed measurements by more, nearly always falling short, and sometimes had the wrong sign.", "The highest power factor is sought among the dopings of 10¹⁷ to 10²¹ per cm³ that give the coefficient the carriers' own sign, and leave the Fermi level within 0.5 eV of the gap.", "Doping only moves the Fermi level in the static crystal's bands, which is crude at 10²¹ per cm³. Phonon drag and polarons are left out, and whether the crystal can be so doped or so heated isn't calculated.", "The remaining notes are on the crystal's structure and ground state.", "The gap in r²SCAN is typically 20 to 30% too narrow, by our tests."], "caution": "Some of these results are doubtful; see the notes after them.", "values": {"net_doping_per_cm3": [1e+18, 1e+19, 1e+20, 1e+21], "seebeck_coefficient_microvolt_per_K": {"300 K": [595, 398, 208, 46], "600 K": [668, 470, 273, 85], "900 K": [704, 506, 308, 114]}, "seebeck_coefficient_with_scattering_by_density_of_states_microvolt_per_K": {"300 K": [539, 344, 174, 40], "600 K": [642, 444, 251, 75], "900 K": [679, 486, 289, 99]}, "seebeck_coefficient_by_axis_microvolt_per_K": {"a": {"300 K": [595, 398, 208, 46], "600 K": [669, 470, 273, 85], "900 K": [704, 506, 308, 114]}, "c": {"300 K": [509, 313, 133, 83], "600 K": [636, 439, 254, 147], "900 K": [725, 546, 356, 210]}}, "conductivity_over_relaxation_time_1e18_per_ohm_m_s": {"300 K": [0.037, 0.37, 3.7, 36], "600 K": [0.037, 0.37, 3.6, 35], "900 K": [0.035, 0.35, 3.5, 33]}, "conductivity_over_relaxation_time_by_axis_1e18_per_ohm_m_s": {"a": {"300 K": [0.055, 0.55, 5.5, 54], "600 K": [0.055, 0.55, 5.5, 52], "900 K": [0.053, 0.53, 5.3, 49]}, "c": {"300 K": [0.00027, 0.0026, 0.019, 0.11], "600 K": [0.00016, 0.0015, 0.014, 0.14], "900 K": [0.00015, 0.0015, 0.015, 0.18]}}, "undoped_seebeck_coefficient_microvolt_per_K": {"900 K": -299}, "undoped_seebeck_coefficient_with_scattering_by_density_of_states_microvolt_per_K": {"900 K": -765}, "undoped_seebeck_coefficient_by_axis_microvolt_per_K": {"a": {"900 K": -280}, "c": {"900 K": -839}}, "undoped_conductivity_over_relaxation_time_1e18_per_ohm_m_s": {"900 K": 0.0013}, "undoped_conductivity_over_relaxation_time_by_axis_1e18_per_ohm_m_s": {"a": {"900 K": 0.0019}, "c": {"900 K": 0.00013}}, "undoped_carriers_of_each_sign_per_cm3": {"900 K": 1.1e+16}, "fermi_level_below_the_valence_band_top_eV": {"300 K": [-0.11, -0.05, 0.02, 0.18], "600 K": [-0.27, -0.15, -0.03, 0.17], "900 K": [-0.46, -0.28, -0.09, 0.16]}, "conductivity_mass_in_electron_masses": {"300 K": [0.77, 0.77, 0.77, 0.78], "600 K": [0.77, 0.77, 0.77, 0.81], "900 K": [0.8, 0.8, 0.8, 0.85]}, "seebeck_mass_in_electron_masses": {"300 K": [2.2, 2.2, 2.2, 1.5], "600 K": [1.9, 1.9, 1.9, 1.5], "900 K": [1.7, 1.7, 1.7, 1.4]}, "highest_power_factor_over_relaxation_time_1e10_W_per_m_K2_s": {"300 K": 18, "600 K": 36, "900 K": 50}, "doping_at_that_power_factor_per_cm3": {"300 K": 2e+20, "600 K": 4e+20, "900 K": 5e+20}, "seebeck_coefficient_at_that_power_factor_microvolt_per_K": {"300 K": 149, "600 K": 166, "900 K": 174}, "gap_of_these_bands_eV": 1.44}, "structure": {"origin_choice": 2, "cell": {"a": 4.347, "c": 9.529}, "sites": [["Ba", "2c", 0.25, 0.25, 0.3419], ["Cd", "2a", 0.75, 0.25, 0], ["P", "2c", 0.25, 0.25, 0.831], ["F", "2b", 0.75, 0.25, 0.5]], "relaxed_in": "r²SCAN", "starting_structure": "a calculated one from the Materials Project"}, "ground_state": {"method": "r²SCAN", "program": "dft", "energy_above_hull_meV_per_atom": 0, "magnetic_order": "none"}, "notes_on_the_results": {"notes": ["The bands have a gap of 1.44 eV, against a gap of 1.46 eV without spin–orbit coupling.", "Within 0.3 eV of their top, the valence bands have maxima at Γ (one valley) and at Γ (one valley, 0.04 eV lower).", "The sums count the calculated bands' states within 1.2 eV of the band edges, with BoltzTraP2's limit on the Fermi function's argument (fd._FD_XMAX) set to 60. For the second set, our script finds the mean squared velocity at each energy in bins of 0.005 meV, on up to eight randomly shifted k-meshes.", "BoltzTraP2 interpolated the bands from 245 k-points that symmetry leaves distinct, and misses further points near the edges by about 1 meV. The crystal's lattice planes lie up to 9.5 Å apart, so each k-point near a band edge was put on a line of 12 across the zone, at right angles to those planes. As a check, the sums were repeated with lines of half as many, and with a Fourier series that is smoother from one line to the next, each time with other random shifts. That changes the given tables of Seebeck coefficients and conductivities by 2% or less, with a coefficient's size taken as at least 86 μV/K and at most 500.", "The undoped values hang on the gap, and the coefficient above all on the assumption that electrons and holes have the same relaxation time. At 900 K they hold only for a perfect crystal, since a real one's defects can outnumber so few carriers. At 300 and 600 K so few carriers cross the gap that they aren't given.", "The values without an axis are for grains of all orientations side by side. It can conduct under 5% as well along c as it does at best, so the coefficient there is of little use, and a few carriers of the other sign can set it."]}, "run_times": {"this_property": ["r²SCAN+SOC single point with band energies, 3 runs (8 atoms, 64 k-points): from 12 s (bands at 32 k-points) to 22 s (bands at 107 k-points) on 16 vCPUs (AMD EPYC), summing to 47 s.", "r²SCAN+SOC single point with band energies (8 atoms, 64 k-points, bands at 72 k-points): 87 s on 4 vCPUs (Intel Xeon).", "BoltzTraP2, band interpolation and Boltzmann transport, 3 runs (8 atoms, 8 bands): from 7 s (199 irreducible k-points) to 9 s (245 irreducible k-points) on 4 vCPUs (AMD EPYC), summing to 23 s.", "BoltzTraP2, band interpolation and search for valleys (8 atoms, 8 bands, 179 irreducible k-points): 2 s on 4 vCPUs (Intel Xeon).", "Together these used 20 vCPU-minutes."]}}